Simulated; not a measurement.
{"formula": "Ba2CaCu4O8", "space_group": "Cmmm", "property": "electric field gradients and quadrupole couplings", "method": {"name": "r²SCAN", "program": "dft", "known_error": "In our tests on 74 crystals, none a known magnet or with a U, 83 quadrupole couplings lay typically 10% from the measured ones, but small ones can be far off, and in four salts with nearly degenerate d orbitals Fe's Mössbauer splittings were mostly 1.6 to 3 times too large."}, "notes": ["The gradients are for atoms at rest. Vzz is the tensor's principal value of largest size. A coupling is the size of eQVzz/h, for the isotope's tabulated quadrupole moment Q (Stone, IAEA, INDC(NDS)-0833, 2021). A site's number counts its element's sites in the structure's order.", "The remaining notes are on the crystal's structure and ground state.", "Without a U, r²SCAN can turn an insulating oxide or halide with moments into a metal.", "r²SCAN can give a metal moments that are too large, or that the real one lacks, and can choose the wrong order."], "caution": "Some of these results are doubtful; see the notes after them.", "structure": {"cell": {"a": 3.805, "b": 27.518, "c": 3.835}, "sites": [["Ba", "4i", 0, 0.1325, 0], ["Ca", "2a", 0, 0, 0], ["Cu", "4j", 0, 0.2874, 0.5], ["Cu", "4j", 0, 0.4386, 0.5], ["O", "4i", 0, 0.4439, 0], ["O", "4j", 0, 0.0554, 0.5], ["O", "4j", 0, 0.2195, 0.5], ["O", "4j", 0, 0.353, 0.5]], "relaxed_in": "r²SCAN", "starting_structure": "a calculated one, made by putting other elements into a structure from the Materials Project or the Crystallography Open Database and relaxing it with the learned potential PET-OMat"}, "values": {"sites": {"Ba": {"Vzz_1e21_V_per_m2": 8.75, "asymmetry": 0.54, "isotope": "137Ba", "quadrupole_coupling_size_MHz": 49.9, "highest_NQR_line_MHz": 26.2}, "Ca": {"Vzz_1e21_V_per_m2": -1.7, "asymmetry": 0.1, "isotope": "43Ca", "quadrupole_coupling_size_MHz": 1.68, "highest_NQR_line_MHz": 0.36}, "Cu1": {"Vzz_1e21_V_per_m2": -7.15, "asymmetry": 0.92, "Vzz_axis": "along c", "isotope": "63Cu", "quadrupole_coupling_size_MHz": 38.0, "highest_NQR_line_MHz": 21.5}, "Cu2": {"Vzz_1e21_V_per_m2": -8.38, "asymmetry": 0.13, "Vzz_axis": "along b", "isotope": "63Cu", "quadrupole_coupling_size_MHz": 44.6, "highest_NQR_line_MHz": 22.4}, "O1": {"Vzz_1e21_V_per_m2": 16.3, "asymmetry": 0.24, "isotope": "17O", "quadrupole_coupling_size_MHz": 10.1, "highest_NQR_line_MHz": 2.98}, "O2": {"Vzz_1e21_V_per_m2": 16.0, "asymmetry": 0.25, "isotope": "17O", "quadrupole_coupling_size_MHz": 9.9, "highest_NQR_line_MHz": 2.93}, "O3": {"Vzz_1e21_V_per_m2": -11.6, "asymmetry": 0.98, "isotope": "17O", "quadrupole_coupling_size_MHz": 7.19, "highest_NQR_line_MHz": 1.91}, "O4": {"Vzz_1e21_V_per_m2": 13.3, "asymmetry": 0.16, "isotope": "17O", "quadrupole_coupling_size_MHz": 8.26, "highest_NQR_line_MHz": 2.47}}}, "ground_state": {"method": "r²SCAN", "program": "dft", "energy_above_hull_meV_per_atom": 30, "magnetic_order": "antiferromagnetic", "kind_of_order_is_decided_in_this_method": false}, "notes_on_the_results": {"notes": ["The run for the nuclei lost most of the crystal's weak moments, so its values aren't those of the magnetic state.", "By Löwdin's projections, Cu1's d orbitals hold 9.25 electrons, and dxy + dx²−y² − (dxz + dyz)/2 − dz² is −0.58, with z along the axis of Vzz; Cu2's d orbitals hold 9.27 electrons, and dxy + dx²−y² − (dxz + dyz)/2 − dz² is −0.49, with z along the axis of Vzz. These counts move charge from anions to cations, so they compare only between sites with like neighbours, and to about 0.03 electron. A positive imbalance makes Vzz more positive, but uneven p orbitals, which aren't counted, often outweigh it.", "At Ba, Ca, O1, O2, O3 and O4, a coarser mesh of k-points may change the gradient by up to a quarter, or by 0.04 × 10²¹ V/m² where it is small.", "Where the asymmetry is near 1, Vzz's sign and axis say little.", "The remaining notes are on the crystal's structure and ground state.", "The magnetic order is undecided, since the lowest states are too close to rank with confidence."]}, "run_times": {"this_property": ["r²SCAN single point with electric field gradients, 2 runs (15 atoms, spin-polarised): 2.1 min (585 k-points) and 4.1 min (1,040 k-points) on 16 vCPUs (AMD EPYC).", "r²SCAN single point (15 atoms, 585 k-points, spin-polarised): 3.0 min on 16 vCPUs (AMD EPYC).", "Together these used 2.5 vCPU-hours."]}}